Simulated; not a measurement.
{"formula": "K2Pb2Ge2O7", "space_group": "P-3", "property": "band gap under pressure", "method": {"name": "r²SCAN, from cells of slightly less and more volume with the shape and atoms relaxed, at 0 K", "program": "dft", "known_error": "In our tests of r²SCAN on nine mostly stiff crystals without moments, the gap's dE/d ln V was on average 1.0 eV from the measured one and its dE/dP 7 meV per GPa, though a soft crystal's error per GPa can be many times that."}, "notes": ["The slopes leave out spin–orbit coupling, which can change them.", "The remaining notes are on the crystal's structure and ground state.", "The gap in r²SCAN is typically 20 to 30% too narrow, by our tests."], "caution": "Some of these results are doubtful; see the notes after them.", "values": {"gap_slope_with_pressure_meV_per_GPa": -53.3, "gap_slope_with_log_volume_eV": 2.21, "least_direct_gap_slope_with_log_volume_eV": 0.8, "hydrostatic_bulk_modulus_GPa": 41.4}, "structure": {"cell": {"a": 5.786, "c": 7.911}, "sites": [["K", "2d", "1/3", "2/3", 0.4241], ["Pb", "2d", "1/3", "2/3", 0.8816], ["Ge", "2c", 0, 0, 0.2255], ["O", "1a", 0, 0, 0], ["O", "6g", 0.1156, 0.3274, 0.708]], "relaxed_in": "r²SCAN", "starting_structure": "a calculated one from the Materials Project"}, "ground_state": {"method": "r²SCAN", "program": "dft", "energy_above_hull_meV_per_atom": 0, "band_gap_eV": 3.51, "band_gap_with_spin_orbit_eV": 3.43, "magnetic_order": "none"}, "notes_on_the_results": {"notes": ["With 2% less and more volume (steps of 0.02 in ln V), and the shape and atoms relaxed, the pressure changes by +0.87 and −0.79 GPa, which is a bulk modulus of 41.4 GPa. Each 1% of volume changes a by 0.22% and c by 0.56%.", "The r²SCAN gap changes by −45 meV when squeezed and by +44 meV when stretched, so dE/d ln V is 2.21 eV and dE/dP is −53.3 meV per GPa.", "The least direct gap changes by −17 meV when squeezed and by +15 meV when stretched, so its dE/d ln V is 0.80 eV and its dE/dP is −19.2 meV per GPa.", "A slope of under 1 eV in the volume is within the method's error, so even its sign is unsure."]}, "run_times": {"this_property": ["r²SCAN relaxation in a fixed cell, 5 runs (13 atoms, 192 k-points): from 12 s to 19 s (both of those: 4 steps) on 16 vCPUs (AMD EPYC), summing to 73 s.", "r²SCAN single point with band energies, 3 runs (13 atoms, 48 k-points, bands at 40 k-points): 12 to 13 s each on 4 vCPUs (AMD EPYC), summing to 37 s.", "Together these used 22 vCPU-minutes."]}}